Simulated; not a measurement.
{"formula": "Na2Mn(SO4)2·2H2O", "space_group": "P2_1/c", "property": "phonon spectrum", "method": {"name": "harmonic phonons by finite displacements in r²SCAN+U", "program": "The DFT code for the forces and phonopy 4.13 for the interpolation, with our own scripts for the force constants and sums", "known_error": "In our tests of r²SCAN on magnetic insulators, mostly with a U, the highest optical frequency at Γ, without any longitudinal shift, was typically 1% from the measured one and at worst 35% (17 crystals), and the entropy, which lacks the spins' part, up to 22% too low (4)."}, "notes": ["The force constants are from frozen waves at 8 distinct wavevectors, on a superlattice that is at least 11 Å across.", "Its magnetic state has less symmetry than its space group, as has any distortion that comes with it, which can split modes, and where it makes two kinds of one named point, the softer is listed.", "The LO–TO splitting is from Born charges and ε∞ found by perturbation theory with PBEsol+U, on the crystal as relaxed in PBEsol+U, with a U of 3.9 eV on Mn, so the longitudinal modes and the highest frequency are less sure than the rest.", "The optical frequencies at Γ are without the shift of the longitudinal modes.", "The sums over the modes are given whether or not the crystal survives to each temperature, and leave out anharmonicity, thermal expansion and the spins' part.", "An instability between the calculated wavevectors could be missed, as could a weak one to a uniform strain.", "The Debye temperature is that of a Debye spectrum with the same mean frequency, and can lie far from the usual one, which rests on the sound waves.", "The dispersion's lines are in the reciprocal axes of the conventional cell, and run from Γ up to the wave that doubles the primitive cell. A point with * is interpolated, which is least sure for the lowest branches, and can make a real mode imaginary. At ζ = 0 the longitudinal modes have their shift for that direction. Only the lowest and the highest modes are listed, and … stands for the rest.", "Wavevectors q are in the reciprocal axes of the conventional cell.", "The remaining notes are on the crystal's structure and ground state.", "In our tests on oxides of divalent Mn or Ni, the gap in r²SCAN with a U was mostly too narrow, by up to 1.8 eV.", "r²SCAN+U can choose the wrong magnetic order, or give one to a crystal that really has none."], "structure": {"cell": {"a": 5.768, "b": 12.93, "c": 5.507, "beta": 106.35}, "sites": [["Na", "4e", 0.421, 0.119, 0.7438], ["Mn", "2a", 0, 0, 0], ["H", "4e", 0.0924, 0.2071, -0.0041], ["H", "4e", 0.3195, 0.1571, 0.1842], ["S", "4e", 0.2302, 0.6177, 0.074], ["O", "4e", 0.006, 0.1685, 0.4848], ["O", "4e", 0.1906, 0.1436, 0.0269], ["O", "4e", 0.2368, 0.5421, 0.8702], ["O", "4e", 0.2776, 0.5596, 0.318], ["O", "4e", 0.4277, 0.693, 0.0912]], "relaxed_in": "r²SCAN+U (U = 1.7 eV on Mn)", "starting_structure": "a measured one from the Crystallography Open Database"}, "values": {"has_imaginary_modes": false, "highest_frequency_cm-1": 3408, "optical_frequencies_at_gamma_cm-1": [42, 47, 60, 68, 70, 79, 86, 91, 103, 103, 107, 110, 111, 123, 129, 131, 132, 134, 143, 150, 151, 151, 153, 158, 160, 165, 171, 183, 188, 189, 198, 199, 199, 209, 215, 222, 224, 236, 239, 269, 272, 276, 278, 285, 286, 286, 287, 375, 377, 410, 427, 439, 449, 449, 455, 460, 462, 462, 474, 584, 585, 585, 588, 599, 604, 610, 612, 620, 621, 625, 626, 674, 674, 699, 700, 779, 784, 789, 793, 834, 837, 871, 876, 974, 978, 978, 978, 1039, 1040, 1045, 1045, 1079, 1118, 1127, 1136, 1156, 1172, 1176, 1183, 1688, 1689, 1695, 1704, 3305, 3305, 3311, 3311, 3345, 3345, 3356, 3401], "highest_longitudinal_frequency_at_gamma_cm-1": 3408, "frequencies_at_zone_boundary_cm-1": {"q = (0, 1/2, 0)": [29, 29, 32, 32, 57, 57, 66, 66, 76, 76, 95, 95, 107, 107, 113, 113, 121, 121, 133, 133, 142, 142, 149, 149, 154, 154, 166, 166, 175, 175, 190, 190, 191, 191, 198, 198, 219, 219, 231, 231, 240, 240, 270, 270, 279, 279, 285, 285, 289, 289, 375, 375, 420, 420, 442, 442, 456, 456, 458, 458, 470, 470, 585, 585, 587, 587, 604, 604, 611, 611, 621, 621, 626, 626, 674, 674, 700, 700, 781, 781, 794, 794, 836, 836, 876, 876, 977, 977, 978, 978, 1040, 1040, 1046, 1046, 1119, 1119, 1132, 1132, 1173, 1173, 1187, 1187, 1689, 1689, 1704, 1704, 3304, 3304, 3311, 3311, 3345, 3345, 3402, 3402], "q = (1/2, 0, 0)": [54, 55, 60, 68, 78, 81, 83, 85, 91, 94, 94, 107, 110, 114, 118, 122, 126, 130, 130, 135, 140, 142, 143, 150, 150, 155, 155, 158, 163, 165, 170, 171, 181, 182, 194, 197, 208, 209, 218, 222, 241, 245, 257, 269, 277, 280, 291, 294, 295, 297, 363, 389, 406, 424, 441, 443, 449, 451, 455, 456, 469, 471, 592, 595, 600, 605, 606, 607, 608, 614, 628, 629, 631, 633, 665, 670, 693, 699, 788, 790, 795, 819, 836, 841, 869, 870, 976, 977, 978, 978, 1030, 1031, 1053, 1055, 1093, 1108, 1115, 1117, 1152, 1167, 1222, 1238, 1688, 1689, 1694, 1695, 3303, 3305, 3319, 3338, 3356, 3364, 3364, 3382], "q = (1/2, 1/2, 0)": [55, 55, 71, 71, 75, 75, 82, 82, 94, 94, 99, 99, 111, 111, 121, 121, 128, 128, 132, 132, 139, 139, 147, 147, 151, 151, 156, 156, 163, 163, 174, 174, 188, 188, 191, 191, 204, 204, 230, 230, 235, 235, 264, 264, 279, 279, 293, 293, 294, 294, 375, 375, 417, 417, 442, 442, 450, 450, 456, 456, 470, 470, 594, 594, 601, 601, 607, 607, 612, 612, 629, 629, 632, 632, 667, 667, 696, 696, 787, 787, 808, 808, 839, 839, 870, 870, 977, 977, 978, 978, 1030, 1030, 1054, 1054, 1098, 1098, 1118, 1118, 1158, 1158, 1231, 1231, 1689, 1689, 1695, 1695, 3304, 3304, 3327, 3327, 3359, 3359, 3377, 3377], "q = (1/2, 0, 1/2)": [73, 73, 80, 80, 86, 86, 90, 90, 100, 100, 106, 106, 114, 114, 119, 119, 122, 122, 129, 129, 137, 137, 144, 144, 157, 157, 159, 159, 171, 171, 181, 181, 198, 198, 207, 207, 213, 213, 223, 223, 230, 230, 269, 269, 279, 279, 286, 286, 289, 289, 385, 385, 411, 411, 443, 443, 446, 446, 470, 470, 477, 477, 588, 588, 591, 592, 598, 598, 610, 610, 619, 619, 625, 625, 687, 687, 688, 688, 790, 791, 804, 804, 848, 848, 852, 852, 973, 973, 975, 975, 1065, 1065, 1084, 1084, 1099, 1099, 1108, 1108, 1175, 1175, 1189, 1189, 1692, 1692, 1694, 1694, 3308, 3308, 3311, 3311, 3353, 3354, 3359, 3359], "q = (0, 0, 1/2)": [74, 74, 82, 82, 87, 87, 100, 100, 102, 102, 110, 110, 114, 114, 127, 127, 139, 139, 141, 141, 145, 145, 152, 152, 160, 160, 163, 163, 164, 164, 177, 177, 189, 189, 201, 201, 211, 211, 214, 214, 234, 234, 260, 260, 274, 274, 291, 291, 294, 294, 369, 369, 414, 414, 444, 444, 451, 452, 459, 459, 466, 466, 593, 593, 606, 606, 610, 610, 614, 614, 621, 621, 629, 629, 684, 685, 685, 686, 786, 786, 789, 789, 848, 848, 851, 851, 974, 974, 974, 974, 1057, 1057, 1093, 1093, 1096, 1096, 1133, 1133, 1166, 1166, 1172, 1172, 1693, 1693, 1695, 1695, 3315, 3315, 3322, 3322, 3350, 3350, 3360, 3360], "q = (1/2, 1/2, 1/2)": [76, 76, 80, 80, 86, 86, 92, 92, 100, 100, 103, 103, 113, 113, 113, 113, 126, 126, 129, 129, 138, 138, 147, 147, 157, 157, 163, 163, 168, 168, 180, 180, 199, 199, 205, 205, 215, 215, 219, 219, 235, 235, 268, 268, 279, 279, 287, 287, 288, 288, 386, 386, 410, 410, 445, 445, 446, 446, 470, 470, 477, 477, 588, 588, 591, 591, 598, 598, 609, 609, 620, 620, 624, 624, 687, 687, 688, 688, 791, 791, 803, 803, 849, 849, 851, 851, 973, 973, 975, 975, 1066, 1066, 1082, 1082, 1102, 1102, 1107, 1107, 1175, 1175, 1190, 1190, 1693, 1693, 1694, 1694, 3308, 3308, 3311, 3311, 3356, 3356, 3357, 3357], "q = (0, 1/2, 1/2)": [79, 79, 82, 82, 89, 89, 90, 90, 103, 103, 110, 110, 112, 112, 126, 126, 141, 141, 141, 141, 143, 143, 157, 157, 162, 162, 163, 163, 164, 164, 174, 174, 192, 192, 196, 196, 212, 212, 214, 214, 235, 235, 267, 267, 267, 267, 291, 291, 295, 295, 368, 368, 414, 414, 446, 446, 450, 450, 459, 459, 466, 466, 593, 593, 605, 605, 612, 612, 613, 613, 620, 620, 629, 629, 685, 685, 685, 685, 787, 787, 789, 789, 849, 849, 850, 850, 974, 974, 974, 974, 1058, 1058, 1088, 1088, 1100, 1100, 1132, 1132, 1164, 1164, 1174, 1174, 1694, 1694, 1695, 1695, 3318, 3318, 3318, 3318, 3355, 3355, 3356, 3356]}, "dispersion_cm-1": {"(ζ, 0, 0)": {"ζ = 0": [0, 0, 0, 42, 47, 64, 68, 70, 79, 86, 92, 103, 103, 107, 110, 111, 123, "…", 3341, 3345, 3356, 3383, 3401], "ζ = 1/4*": [39, 45, 54, 59, 65, 73, 77, 77, 79, 84, 96, 106, 107, 107, 112, 115, "…", 3340, 3351, 3357, 3376, 3391], "ζ = 1/2": [54, 55, 60, 68, 78, 81, 83, 85, 91, 94, 94, 107, 110, 114, 118, 122, "…", 3338, 3356, 3364, 3365, 3382]}, "(0, ζ, 0)": {"ζ = 0": [0, 0, 0, 44, 47, 59, 68, 74, 79, 86, 91, 103, 103, 107, 110, 111, 123, "…", 3311, 3311, 3345, 3345, 3401, 3408], "ζ = 1/4*": [15, 17, 32, 40, 43, 60, 66, 74, 78, 85, 90, 99, 105, 106, 111, "…", 3311, 3311, 3345, 3345, 3401, 3406], "ζ = 1/2": [29, 29, 32, 32, 57, 57, 66, 66, 76, 76, 95, 95, 107, 107, 113, 113, 121, 121, 133, 133, 142, 142, 149, 149, 154, 154, 166, 166, 175, 175, "…", 1704, 1704, 3304, 3304, 3311, 3311, 3345, 3345, 3402, 3402]}, "(0, 0, ζ)": {"ζ = 0": [0, 0, 0, 42, 47, 62, 68, 70, 79, 86, 92, 103, 103, 107, 110, 111, 123, "…", 3338, 3345, 3345, 3356, 3401], "ζ = 1/4*": [34, 54, 59, 69, 74, 81, 82, 85, 92, 97, 107, 108, 109, 116, 122, "…", 3333, 3347, 3349, 3354, 3382], "ζ = 1/2": [73, 73, 82, 82, 87, 87, 100, 100, 102, 102, 110, 110, 114, 114, 127, 127, 139, 139, 141, 141, 145, 145, 152, 152, 160, 160, 163, "…", 3315, 3322, 3322, 3350, 3350, 3360, 3360]}}, "density_of_states": {"bin_width_cm-1": 200, "percent_of_modes": [31, 15, 12, 14, 8, 10, 1, 0, 4, 0, 0, 0, 0, 0, 0, 0, 7, 0]}, "mean_frequency_cm-1": 710, "mean_frequency_by_element_cm-1": {"Na": 155, "Mn": 178, "H": 1695, "S": 679, "O": 485}, "debye_temperature_of_the_mean_frequency_K": 1361, "widest_gap_cm-1": 1599, "branch_groups": [{"branches": 50, "range_cm-1": [0, 311], "kinetic_energy_percent": {"O": 55, "Na": 24, "Mn": 11}}, {"branches": 2, "range_cm-1": [363, 390], "kinetic_energy_percent": {"O": 89}}, {"branches": 2, "range_cm-1": [406, 430], "kinetic_energy_percent": {"O": 76, "Mn": 17}}, {"branches": 8, "range_cm-1": [438, 479], "kinetic_energy_percent": {"O": 96}}, {"branches": 12, "range_cm-1": [582, 634], "kinetic_energy_percent": {"O": 74, "S": 20}}, {"branches": 4, "range_cm-1": [665, 700], "kinetic_energy_percent": {"H": 80, "O": 18}}, {"branches": 4, "range_cm-1": [779, 828], "kinetic_energy_percent": {"H": 92}}, {"branches": 4, "range_cm-1": [834, 876], "kinetic_energy_percent": {"H": 93}}, {"branches": 4, "range_cm-1": [973, 979], "kinetic_energy_percent": {"O": 98}}, {"branches": 12, "range_cm-1": [1030, 1239], "kinetic_energy_percent": {"O": 55, "S": 44}}, {"branches": 4, "range_cm-1": [1688, 1704], "kinetic_energy_percent": {"H": 94}}, {"branches": 8, "range_cm-1": [3303, 3408], "kinetic_energy_percent": {"H": 94}}], "zero_point_energy_meV_per_atom": 132.0, "vibrational_free_energy_meV_per_atom": {"50 K": 132, "100 K": 130, "200 K": 121, "298 K": 107, "600 K": 33, "1000 K": -112}, "vibrational_entropy_J_per_K_mol_atoms": {"50 K": 1.5, "100 K": 5.1, "200 K": 11.7, "298 K": 17.0, "600 K": 29.2, "1000 K": 39.9}, "isochoric_heat_capacity_J_per_K_mol_atoms": {"50 K": 3.2, "100 K": 7.3, "200 K": 11.9, "298 K": 14.9, "600 K": 19.7, "1000 K": 22.0}, "isochoric_specific_heat_at_298_K_J_per_g_K": 0.863, "mean_on_site_force_constant_N_per_m": {"Na": 42, "Mn": 142, "H": 251, "S": 1230, "O": 393}, "rms_displacement_along_one_axis_at_298_K_Å": {"Na": 0.167, "Mn": 0.109, "H": 0.168, "S": 0.097, "O": 0.124}, "rms_displacement_along_one_axis_at_0_K_Å": {"Na": 0.078, "Mn": 0.049, "H": 0.133, "S": 0.045, "O": 0.066}, "rms_displacement_by_axis_at_298_K_Å": {"Na": {"a": 0.14, "b": 0.176, "c": 0.159}, "Mn": {"a": 0.109, "b": 0.112, "c": 0.105}, "H": {"a": 0.176, "b": 0.157, "c": 0.18}, "S": {"a": 0.099, "b": 0.102, "c": 0.09}, "O": {"a": 0.122, "b": 0.128, "c": 0.123}}}, "ground_state": {"method": "r²SCAN+U", "program": "dft", "energy_above_hull_meV_per_atom": 0, "magnetic_order": "antiferromagnetic"}, "notes_on_the_results": {"notes": ["The zone's boundary is listed only where a wave doubles the cell. The softest mode there has 46% of its kinetic energy on O, 19% on S, 17% on Mn and 17% on Na.", "The forces are those of its calculated antiferromagnetic order at 0 K."]}, "run_times": {"this_property": ["r²SCAN+U single point, 514 runs (spin-polarised): from 17 s (76 atoms, 16 k-points) to 2.9 min (152 atoms, 8 k-points) on 16 vCPUs, summing to 8.7 h.", "PBEsol+U single point, 2 runs (76 atoms, spin-polarised): 24 s (12 k-points) and 65 s (56 k-points) on 16 vCPUs (AMD EPYC).", "PBEsol+U relaxation (76 atoms, 12 k-points, spin-polarised, 7 steps): 52 s on 16 vCPUs (AMD EPYC).", "PBEsol+U single point with band energies, 2 runs (76 atoms, 56 k-points, spin-polarised): 73 s (bands at 21 k-points) and 2.8 min (bands at 50 k-points) on 16 vCPUs (AMD EPYC).", "PBEsol+U DFPT permittivity and Born charges with their ground state (76 atoms, 12 k-points, further k-points of its own for the field's response, spin-polarised): 2.2 min on 16 vCPUs (Intel Xeon).", "phonopy, phonon spectrum and thermal properties from given force constants (38 atoms): 38 s on 4 vCPUs (Intel Xeon).", "phonopy, phonon density of states from given force constants (38 atoms): 10 s on 4 vCPUs (Intel Xeon).", "phonopy, phonon dispersion from given force constants (38 atoms): 3 s on 4 vCPUs (Intel Xeon).", "Together these used 142 vCPU-hours."]}}